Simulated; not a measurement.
{"formula": "Ba3P6O6N8", "space_group": "P-3", "property": "point defect", "of": {"defect": "F on O's site"}, "method": {"name": "HSE06 supercell at one k-point, with the atoms held where r²SCAN left them after a search in PBEsol, and corrected for its size", "program": "VASP 6.6.1, with our DFT code for the band gap and the permittivities, and pydefect 0.10.1 for the correction"}, "notes": ["Charges from +1 to −3 were calculated, in a supercell of 69 atoms whose images lie 9.8 Å apart. There, at one mean-value k-point, away from Γ, VASP relaxed 19 defect structures with PBEsol, and then, with r²SCAN, the best at each charge that the defect held. A relaxation stops, often at its first step in the second functional, once it is predicted to gain under 4 meV more in the first or 8 meV in the second, and that gain is counted. One that runs out of steps may have up to 50 meV left. The size correction (after Kumagai and Oba) uses a static permittivity of 9.9 to 11.0 by axis.", "A charge more negative than −1 would be unusual for this defect, and isn't counted. Its last electrons may be trapped on the host's atoms beside it.", "Only the nearest neighbours are listed, so longer bonds may be left out.", "The remaining notes are on the crystal's structure and ground state.", "The gap in r²SCAN is typically 20 to 30% too narrow, by our tests."], "caution": "Some of these results are doubtful; see the notes after them.", "structure": {"cell": {"a": 7.419, "c": 6.333}, "sites": [["Ba", "1a", 0, 0, 0], ["Ba", "2d", "1/3", "2/3", 0.1146], ["P", "6g", 0.1763, 0.4002, 0.6027], ["O", "6g", 0.0772, 0.3679, 0.8211], ["N", "2d", "1/3", "2/3", 0.5724], ["N", "6g", 0.0229, 0.3283, 0.4019]], "relaxed_in": "r²SCAN", "starting_structure": "a measured one from the Crystallography Open Database"}, "values": {"host_band_gap_eV": 6.03, "stable_charges": [1, -1], "further_charges_may_be_stable": true, "transition_levels": [{"charges": "+1/-1", "above_valence_band_eV": 2.89, "below_conduction_band_eV": 3.13}]}, "ground_state": {"method": "r²SCAN", "program": "our DFT code", "energy_above_hull_meV_per_atom": 0, "magnetic_order": "none"}, "notes_on_the_results": {"notes": ["VASP then ran HSE06 on five of the defect's structures and on the perfect cell, with the atoms held. Those are the states that were stable in r²SCAN or might become so, and the hybrid hasn't tested any other charge. The valence-band top is the perfect cell's highest level, moved by r²SCAN's step from its k-point to the true top, and the gap of 6.0 eV is HSE06's by our DFT code.", "The study in r²SCAN has these doubts. At a charge of −3, but for the move of the conduction-band bottom to HSE06's, electrons are bound hardly more deeply than in the perfect crystal, if at all, and may lie on the host. So that charge isn't counted. Whether a charge more negative than −1 is stable isn't known, since that turns on an energy that this method can't give. The hybrid ran only on its structures, so a level beside a charge of −3 isn't settled here either.", "As the Fermi level rises through the gap, the defect's charge seems to go from +1 to −1, then −3. (+1/−1) lies 2.89 eV above the valence-band top and 3.13 eV below the conduction-band bottom. It takes more than one electron at once (negative U), and there the charge 0 lies 0.49 eV higher. (−1/−3) isn't settled, and came out 4.54 eV above the valence-band top and 1.48 eV below the conduction-band bottom. It takes more than one electron at once (negative U), and there the charge −2 lies 0.13 eV higher.", "Counting from the valence-band top, the study from r²SCAN's energies, in the same gap, has (+1/−1) at 2.85 eV; (−1/−3) at 4.51 eV. Not all of that study's levels are settled.", "At a charge of +1, it has 1 P at 1.64 Å, where O had 1 P at 1.53 Å. At a charge of −1, it has 3 Ba at 2.46 to 2.55 Å, 2 O at 2.62 to 2.71 Å, 1 N at 2.69 Å and 1 P at 2.79 Å, where O had 1 P at 1.53 Å and 1 Ba at 2.74 Å, and lies 1.2 Å off the site. At a charge of −3, it has 3 Ba at 2.51 to 2.57 Å, 2 O at 2.87 to 3.05 Å and 1 P at 3.03 Å, where O had 1 P at 1.53 Å and 1 Ba at 2.74 Å, and lies 0.7 Å off the site, and one P atom has moved 1.7 Å off its site.", "HSE06 often makes so wide a gap too narrow, by a few tenths of an eV or, in the widest, by over 2 eV, so levels may lie further from one edge or both than is given, and one just inside the true gap may be missed."], "on_the_method": {"known_error": "Twenty donors' levels were 0.13 eV from measured ones on average, but the eight deeper than 0.1 eV were 0.3 off and the worst 1.2."}}, "run_times": {"this_property": ["Our DFT code, r²SCAN single point (23 atoms, 36 k-points): 11 s on 4 vCPUs (AMD EPYC).", "Our DFT code, HSE06 single point with band energies (23 atoms, 18 k-points, bands at 2 k-points): 61 s on 16 vCPUs (AMD EPYC).", "Our DFT code, r²SCAN single point with band energies (23 atoms, 80 k-points, bands at 4 k-points): 15 s on 4 vCPUs (AMD EPYC).", "Our DFT code, r²SCAN DFPT Γ-point phonons, permittivity and Born charges with their ground state (23 atoms, 36 k-points, further k-points of its own for the field's response): 33 s on 16 vCPUs (AMD EPYC).", "pydefect, finite-size charge corrections, 24 runs: 2 to 3 s each on 4 vCPUs (AMD EPYC), summing to 67 s.", "Its runs, timed or not, include those on the perfect crystal, and the semilocal search for the defect's structures."]}}